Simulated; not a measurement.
{"formula": "YHf2Zr3N6", "space_group": "C2/m", "property": "Bader charges", "method": {"name": "r²SCAN, with Bader's analysis of the density", "program": "our DFT code", "known_error": "In our tests on over 100 crystals, our DFT code's and VASP's mean charges of an element differed by 0.01 e in the median, and by about 0.3 e at most, in perchlorates, where our DFT code's match a calculation with all the electrons."}, "notes": ["Sites are numbered by element in the order of the structure's list, and are given only where an element's atoms differ by 0.05 e or more.", "A Bader charge is not an oxidation state: in a salt it's usually smaller, and in an alloy it also counts how the atoms share the space.", "Our own script averages the atoms' charges, and gives any maximum of the density on a bond between two like atoms of a non-metal or metalloid to those atoms.", "Electrons between the atoms, as in an electride, count as an atom's unless the density has a maximum there.", "The values leave out spin–orbit coupling."], "structure": {"cell": {"a": 14.2, "b": 3.252, "c": 6.542, "beta": 103.26}, "sites": [["Y", "2a", 0, 0, 0], ["Hf", "4i", 0.3329, 0, 0.665], ["Zr", "2c", 0, 0, 0.5], ["Zr", "4i", 0.3339, 0, 0.1684], ["N", "4i", 0.1689, 0, 0.5769], ["N", "4i", 0.1712, 0, 0.0941], ["N", "4i", 0.4958, 0, 0.737]], "relaxed_in": "r²SCAN", "starting_structure": "a calculated one from the Alexandria database"}, "values": {"mean_charges_e": {"Y": 1.79, "Hf": 2.14, "Zr": 1.95, "N": -1.99}, "charges_of_unlike_sites_e": {"Zr1": 2.02, "Zr2": 1.91}, "mean_basin_volumes_Å3": {"Y": 12.0, "Hf": 11.1, "Zr": 11.8, "N": 12.9}}, "ground_state": {"method": "r²SCAN", "program": "our DFT code", "energy_above_hull_meV_per_atom": 51, "magnetic_order": "none"}, "run_times": {"this_property": ["Our DFT code, r²SCAN single point with Bader charges (12 atoms, 648 k-points): 17 s on 16 vCPUs (AMD EPYC)."]}}